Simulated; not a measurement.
{"material": "amorphous Si₀.₆B₀.₄O₁.₈ on monolayer WS₂", "family": "amorphous insulators on monolayer channels", "design": {"channel": "WS2", "host": "Si", "guest": "B", "share": 0.4, "nitrogen": 0}, "what": "one periodic stack of amorphous Si₀.₆B₀.₄O₁.₈ and monolayer WS₂, with two interfaces", "formula": "W12B20H8O94S24Si30", "method": "A stack is periodic, with one perfect trigonal prismatic sheet of 12 formula units between the two faces of a film of the insulator. The film was melted and quenched alone by the learned potential PET-MAD, with every mass set to 25 u, and four hydrogens on each face, which extra anions balance (two H₂O in an oxide). Restraints kept it within 21 Å, the anions apart, and each hydrogen on an anion near its face. That potential, with D3's dispersion, laid the sheet on the film and set the stack's height. Then r²SCAN+rVV10 relaxed its atoms for up to about eight steps at Γ, and r²SCAN at one other k-point lined up the sheet and the film's middle by the potentials at their atoms. The insulator's edges are medians over 6 cells of the glass alone, which PET-MAD quenched and r²SCAN relaxed. They are from PBE0 with 1/ε∞ of exact exchange, in one snapshot of PET-MAD's zero-point and 300 K vibrations. The sheet is cut from the 2H crystal, as r²SCAN+rVV10 relaxes that. Its edges are the free sheet's in HSE06, each moved as spin–orbit coupling moves r²SCAN's. The code is our DFT code, but for the crystal, the spin–orbit shifts and the glass's ε∞, which are VASP's.", "check_against_measurements": {"summary": "This method failed its check, against 20 barriers for holes by photoemission on MoS₂ and WS₂ of one or more layers. A change of insulator was 1.31 eV off (root mean square), where 0.5 was allowed and predicting no change gives 1.28. The values were 1.0 eV off, and the worst, one each of TiO₂ and ZnO, 2.5 eV. Three changes of channel on silica were 0.95 eV off, against 0.57. Six conduction edges by internal photoemission were from 0.4 eV too low to 1.4 eV too high. These figures are from before hydrogen was tethered to the anions in the melt. The channel's gap, which the barrier for electrons subtracts, is unchecked, as are the density, the permittivity and the bonds.", "properties": {}}, "caveats": ["The barriers rest on the dipoles of the film's faces, which the potential and the assumed amount of hydrogen set, and the standard errors leave that out. The potential feels no long-range field, and nothing keeps a film unpolarised. So a stack's barriers are for the film's middle, between faces whose own can differ by 2 eV. An insulator that is grown on a sheet may meet it quite differently, and its screening of the sheet's gap isn't included.", "A stack has a gap if r²SCAN gives it over 0.3 eV at its one k-point. The others are averaged in, and the mean is unsound if they are the majority.", "By our own rule, a cell is partly crystallised if its cations' strongest Bragg peak is over half a perfect crystal's. Glassy ones have 0.15 to 0.4 of it, and some lie between.", "The hybrid's gaps of these glasses can miss those of real films by about 2 eV either way. Silica's is 9.9 eV against a measured 8.9 (Afanas'ev and Stesmans, 2000).", "The quick quench leaves defects in some films, such as molecules of water, or silicon with under four anions."], "against_photoemission": "This very pair wasn't compared. In the check's SiO₂ on monolayer WS₂, the barrier for holes is 0.97 eV above one group's measured value. In the check's SiO₂ on multilayer WS₂, the insulator's conduction edge over the channel's valence edge is 0.59 eV above one group's measured value, and the barrier for holes is 0.85 eV above one group's measured value. This design may miss by another amount.", "this_stack": {"electron_barrier_ev": 2.853, "hole_barrier_ev": 5.45, "r2scan_gap_at_one_k_point_ev": 2.485}, "mean_of_all_stacks": {"electron_barrier_ev": 3.089, "hole_barrier_ev": 5.216, "percent_with_a_gap": 93.75}, "partly_crystallised": false, "strongest_bragg_peak_of_the_cations": 0.251, "closest_pair_across_without_hydrogen": {"atoms": "S–B", "angstrom": 2.97}, "hydrogens_on_no_anion": 0, "oxygens_with_two_or_more_hydrogens": 1, "silicons_with_under_four_anions": 0, "quench_ps": 13.8, "structure_from_learned_potential": {"lattice_angstrom": [[10.97, 0.0, 0.0], [-5.485, 9.5, 0.0], [0.0, 0.0, 28.022]], "sites_fractional": [["W", 0.1808, 0.6726, 0.061], ["S", 0.8484, 0.3389, 0.0055], ["S", 0.8468, 0.3393, 0.1166], ["W", 0.3471, 0.0056, 0.0604], ["S", 0.0145, 0.6726, 0.0053], ["S", 0.014, 0.6728, 0.1167], ["W", 0.1809, 0.172, 0.0608], ["S", 0.8484, 0.8406, 0.0045], ["S", 0.8479, 0.84, 0.1162], ["W", 0.3481, 0.5059, 0.0607], ["S", 0.0151, 0.1731, 0.0053], ["S", 0.0146, 0.1721, 0.1168], ["W", 0.5146, 0.8392, 0.0608], ["S", 0.1805, 0.5055, 0.0053], ["S", 0.1811, 0.5058, 0.1165], ["W", 0.5143, 0.3386, 0.0603], ["S", 0.1808, 0.0061, 0.0045], ["S", 0.1809, 0.0057, 0.1162], ["W", 0.6817, 0.6734, 0.0602], ["S", 0.3472, 0.3387, 0.0048], ["S", 0.3486, 0.3395, 0.116], ["W", 0.8481, 0.0064, 0.0606], ["S", 0.5146, 0.6728, 0.005], ["S", 0.5151, 0.6729, 0.1163], ["W", 0.6801, 0.1722, 0.0607], ["S", 0.3478, 0.8384, 0.0053], ["S", 0.3477, 0.8396, 0.1165], ["W", 0.8478, 0.5059, 0.0607], ["S", 0.514, 0.172, 0.0045], ["S", 0.5131, 0.1724, 0.1161], ["W", 0.0144, 0.8394, 0.0605], ["S", 0.6816, 0.5056, 0.0044], ["S", 0.681, 0.5069, 0.1154], ["W", 0.0141, 0.3385, 0.0612], ["S", 0.6809, 0.0057, 0.005], ["S", 0.6811, 0.0062, 0.1165], ["O", 0.8095, 0.3317, 0.8955], ["B", 0.2866, 0.7337, 0.7774], ["O", 0.0765, 0.784, 0.4584], ["Si", 0.7842, 0.55, 0.801], ["O", 0.2784, 0.0737, 0.3548], ["O", 0.4015, 0.713, 0.5557], ["O", 0.6482, 0.0589, 0.7642], ["O", 0.7047, 0.0953, 0.5556], ["Si", 0.0285, 0.3388, 0.5462], ["O", 0.0757, 0.9643, 0.6799], ["O", 0.64, 0.4005, 0.6444], ["O", 0.5762, 0.3517, 0.2092], ["B", 0.5045, 0.5768, 0.3448], ["O", 0.6974, 0.0937, 0.391], ["B", 0.8993, 0.5727, 0.2574], ["O", 0.0432, 0.0056, 0.4972], ["Si", 0.4333, 0.371, 0.5161], ["Si", 0.4066, 0.8216, 0.5163], ["O", 0.5682, 0.6248, 0.8259], ["O", 0.7948, 0.6387, 0.6637], ["O", 0.159, 0.0266, 0.2802], ["O", 0.3062, 0.6859, 0.8204], ["O", 0.0189, 0.7417, 0.6267], ["O", 0.4789, 0.9487, 0.6323], ["O", 0.3724, 0.8711, 0.7638], ["B", 0.1528, 0.7683, 0.8941], ["Si", 0.9195, 0.0444, 0.8643], ["Si", 0.9116, 0.7026, 0.4728], ["O", 0.2856, 0.7361, 0.477], ["O", 0.7296, 0.1163, 0.6388], ["O", 0.2953, 0.8253, 0.8956], ["O", 0.8909, 0.7522, 0.525], ["O", 0.2964, 0.2142, 0.5213], ["B", 0.5542, 0.2687, 0.4552], ["O", 0.1768, 0.243, 0.3404], ["O", 0.6681, 0.2699, 0.4766], ["Si", 0.6546, 0.0819, 0.3357], ["B", 0.2763, 0.3811, 0.7298], ["O", 0.5311, 0.7009, 0.323], ["O", 0.5966, 0.5753, 0.3776], ["O", 0.1489, 0.2768, 0.7456], ["O", 0.38, 0.9363, 0.5434], ["O", 0.4633, 0.1219, 0.8028], ["O", 0.4794, 0.1706, 0.4211], ["O", 0.2972, 0.4098, 0.6823], ["O", 0.8786, 0.1211, 0.9048], ["O", 0.902, 0.3467, 0.4163], ["O", 0.0617, 0.0061, 0.7615], ["Si", 0.4064, 0.0089, 0.5955], ["Si", 0.0313, 0.6399, 0.7374], ["O", 0.9414, 0.3842, 0.5114], ["Si", 0.8011, 0.3948, 0.5067], ["O", 0.5497, 0.5424, 0.6746], ["O", 0.4972, 0.0611, 0.3374], ["Si", 0.1302, 0.2554, 0.3937], ["B", 0.2587, 0.1475, 0.2542], ["B", 0.7064, 0.3524, 0.8767], ["O", 0.9607, 0.1525, 0.3935], ["O", 0.3862, 0.1103, 0.2425], ["O", 0.3813, 0.4858, 0.517], ["O", 0.7908, 0.5814, 0.233], ["O", 0.51, 0.1751, 0.5912], ["Si", 0.1534, 0.1701, 0.4919], ["B", 0.1492, 0.993, 0.8819], ["Si", 0.0175, 0.1281, 0.761], ["O", 0.8291, 0.7146, 0.8045], ["Si", 0.4993, 0.4712, 0.7973], ["O", 0.0134, 0.4368, 0.3329], ["O", 0.4499, 0.7064, 0.9001], ["O", 0.1968, 0.2085, 0.4363], ["Si", 0.4335, 0.1967, 0.8482], ["O", 0.2564, 0.9797, 0.6156], ["Si", 0.0919, 0.9117, 0.6273], ["B", 0.6605, 0.527, 0.6614], ["O", 0.9302, 0.247, 0.5907], ["O", 0.8231, 0.7343, 0.4331], ["O", 0.1765, 0.6424, 0.7492], ["B", 0.6808, 0.4632, 0.2195], ["Si", 0.3364, 0.5472, 0.563], ["O", 0.8815, 0.0807, 0.7268], ["O", 0.2906, 0.0834, 0.8746], ["Si", 0.9177, 0.3423, 0.2889], ["Si", 0.3938, 0.0501, 0.3819], ["O", 0.746, 0.4758, 0.8529], ["O", 0.7848, 0.8861, 0.855], ["B", 0.1694, 0.9894, 0.3246], ["O", 0.9927, 0.279, 0.256], ["O", 0.8443, 0.6589, 0.3439], ["O", 0.5316, 0.4097, 0.5624], ["O", 0.1646, 0.4156, 0.4037], ["O", 0.3825, 0.4624, 0.7612], ["Si", 0.7176, 0.0037, 0.5127], ["O", 0.4245, 0.3343, 0.832], ["B", 0.7897, 0.1545, 0.5949], ["O", 0.5694, 0.2494, 0.8833], ["B", 0.0672, 0.9227, 0.7263], ["Si", 0.9333, 0.9114, 0.5385], ["O", 0.9656, 0.1337, 0.8148], ["O", 0.5622, 0.8987, 0.4922], ["Si", 0.3971, 0.7867, 0.8653], ["O", 0.1672, 0.4728, 0.5672], ["B", 0.9717, 0.7394, 0.3222], ["O", 0.7616, 0.2226, 0.3066], ["O", 0.0933, 0.8504, 0.8892], ["Si", 0.6098, 0.3413, 0.5906], ["O", 0.7559, 0.8426, 0.3594], ["O", 0.0793, 0.2523, 0.5135], ["O", 0.0572, 0.0413, 0.8836], ["Si", 0.715, 0.9756, 0.7356], ["B", 0.9229, 0.6461, 0.6574], ["O", 0.8156, 0.1073, 0.4714], ["O", 0.6512, 0.9461, 0.3121], ["Si", 0.1982, 0.761, 0.4354], ["O", 0.8939, 0.4476, 0.2538], ["Si", 0.5025, 0.9999, 0.7932], ["O", 0.2025, 0.1568, 0.2103], ["O", 0.0661, 0.6244, 0.8971], ["O", 0.6348, 0.4732, 0.7715], ["O", 0.6227, 0.9169, 0.6873], ["O", 0.4026, 0.5287, 0.6116], ["O", 0.9137, 0.5434, 0.7771], ["B", 0.6467, 0.83, 0.3318], ["B", 0.3023, 0.3268, 0.3172], ["B", 0.4168, 0.4933, 0.6565], ["O", 0.3154, 0.8952, 0.4056], ["O", 0.9975, 0.6869, 0.2812], ["O", 0.3845, 0.4595, 0.3343], ["Si", 0.719, 0.7703, 0.813], ["O", 0.5161, 0.3661, 0.4688], ["O", 0.1133, 0.6225, 0.4019], ["O", 0.7556, 0.3919, 0.5621], ["O", 0.3375, 0.2813, 0.2783], ["Si", 0.0484, 0.4592, 0.3895], ["B", 0.6084, 0.9941, 0.6516], ["O", 0.7931, 0.9239, 0.5364], ["O", 0.8447, 0.5357, 0.4769], ["Si", 0.8428, 0.1769, 0.4196], ["O", 0.0642, 0.8012, 0.739], ["O", 0.0101, 0.9581, 0.5898], ["O", 0.0687, 0.8611, 0.3428], ["O", 0.9644, 0.5719, 0.6861], ["O", 0.693, 0.8398, 0.7661], ["Si", 0.7583, 0.7046, 0.3805], ["O", 0.5206, 0.9337, 0.8431], ["H", 0.02, 0.2142, 0.2682], ["H", 0.4645, 0.1988, 0.229], ["H", 0.4215, 0.0934, 0.2722], ["H", 0.2527, 0.2507, 0.1977], ["H", 0.4957, 0.6616, 0.8843], ["H", 0.8375, 0.1794, 0.8975], ["H", 0.8988, 0.4183, 0.8925], ["H", 0.1231, 0.5821, 0.9038]]}, "structure_after_r2scan": {"lattice_angstrom": [[10.97, 0.0, 0.0], [-5.485, 9.5, 0.0], [0.0, 0.0, 28.022]], "sites_fractional": [["W", 0.2347, 0.6941, 0.0598], ["S", 0.9021, 0.3603, 0.004], ["S", 0.9013, 0.3605, 0.1158], ["W", 0.4007, 0.027, 0.0597], ["S", 0.0683, 0.694, 0.0038], ["S", 0.0675, 0.6941, 0.1156], ["W", 0.2335, 0.1935, 0.0592], ["S", 0.9007, 0.8608, 0.0034], ["S", 0.9013, 0.861, 0.1156], ["W", 0.401, 0.527, 0.0594], ["S", 0.0672, 0.1939, 0.0034], ["S", 0.0674, 0.1938, 0.1154], ["W", 0.5676, 0.8602, 0.0602], ["S", 0.2343, 0.5275, 0.0035], ["S", 0.2348, 0.5271, 0.1157], ["W", 0.5672, 0.3599, 0.0595], ["S", 0.2343, 0.0269, 0.0033], ["S", 0.2332, 0.0269, 0.1153], ["W", 0.7347, 0.6943, 0.0596], ["S", 0.4009, 0.3603, 0.0033], ["S", 0.3996, 0.3595, 0.1152], ["W", 0.9008, 0.0272, 0.0595], ["S", 0.5683, 0.6942, 0.0039], ["S", 0.5677, 0.6928, 0.1158], ["W", 0.7343, 0.1936, 0.0597], ["S", 0.402, 0.8608, 0.0042], ["S", 0.4007, 0.8607, 0.1161], ["W", 0.9015, 0.527, 0.0595], ["S", 0.5675, 0.1931, 0.0037], ["S", 0.5676, 0.1935, 0.1156], ["W", 0.0673, 0.8606, 0.0594], ["S", 0.7344, 0.527, 0.0035], ["S", 0.7348, 0.5273, 0.115], ["W", 0.0681, 0.3605, 0.0597], ["S", 0.7327, 0.0258, 0.004], ["S", 0.7348, 0.0274, 0.1159], ["O", 0.7777, 0.3384, 0.9038], ["B", 0.2676, 0.7402, 0.7826], ["O", 0.0742, 0.7684, 0.4599], ["Si", 0.7624, 0.5564, 0.8048], ["O", 0.2767, 0.0656, 0.3553], ["O", 0.3927, 0.7007, 0.5562], ["O", 0.628, 0.0621, 0.7683], ["O", 0.6915, 0.0758, 0.5564], ["Si", 0.019, 0.3267, 0.5448], ["O", 0.075, 0.9692, 0.6797], ["O", 0.6254, 0.3874, 0.6421], ["O", 0.5666, 0.374, 0.2077], ["B", 0.5044, 0.5515, 0.3515], ["O", 0.6896, 0.068, 0.3904], ["B", 0.8912, 0.56, 0.2596], ["O", 0.0406, 0.9942, 0.4983], ["Si", 0.4278, 0.3631, 0.514], ["Si", 0.3971, 0.8066, 0.5156], ["O", 0.5469, 0.6342, 0.8281], ["O", 0.7785, 0.6262, 0.6616], ["O", 0.166, 0.0179, 0.2786], ["O", 0.292, 0.6941, 0.8252], ["O", 0.0096, 0.7384, 0.6296], ["O", 0.4669, 0.9469, 0.6311], ["O", 0.3507, 0.8777, 0.7683], ["B", 0.1259, 0.7702, 0.8922], ["Si", 0.9017, 0.0548, 0.866], ["Si", 0.9096, 0.6936, 0.4738], ["O", 0.2801, 0.7182, 0.4754], ["O", 0.7176, 0.1159, 0.6385], ["O", 0.2663, 0.8219, 0.9002], ["O", 0.8896, 0.7419, 0.5264], ["O", 0.291, 0.2076, 0.5228], ["B", 0.5449, 0.254, 0.4546], ["O", 0.1661, 0.2262, 0.3411], ["O", 0.6594, 0.2596, 0.4772], ["Si", 0.6449, 0.0562, 0.3351], ["B", 0.2598, 0.3856, 0.7308], ["O", 0.5211, 0.6679, 0.3266], ["O", 0.6045, 0.5627, 0.3833], ["O", 0.1326, 0.2821, 0.7468], ["O", 0.3677, 0.9213, 0.5416], ["O", 0.447, 0.1343, 0.8037], ["O", 0.4732, 0.151, 0.4219], ["O", 0.2817, 0.4072, 0.6827], ["O", 0.8702, 0.1424, 0.9047], ["O", 0.8889, 0.3285, 0.4141], ["O", 0.0422, 0.0106, 0.76], ["Si", 0.3942, 0.0013, 0.5924], ["Si", 0.0105, 0.6417, 0.7413], ["O", 0.9353, 0.3748, 0.5093], ["Si", 0.794, 0.3846, 0.506], ["O", 0.5334, 0.5248, 0.6744], ["O", 0.4921, 0.0453, 0.3376], ["Si", 0.1219, 0.2396, 0.3946], ["B", 0.248, 0.1482, 0.2538], ["B", 0.6784, 0.3584, 0.8816], ["O", 0.9534, 0.1338, 0.3963], ["O", 0.3653, 0.1263, 0.2255], ["O", 0.3738, 0.4764, 0.5151], ["O", 0.7944, 0.5851, 0.2345], ["O", 0.497, 0.1671, 0.5856], ["Si", 0.148, 0.1592, 0.4927], ["B", 0.1262, 0.9984, 0.8832], ["Si", 0.9997, 0.1334, 0.7615], ["O", 0.8093, 0.7215, 0.8096], ["Si", 0.4788, 0.4814, 0.7991], ["O", 0.0056, 0.4144, 0.3313], ["O", 0.439, 0.7226, 0.905], ["O", 0.1928, 0.1973, 0.4373], ["Si", 0.41, 0.2045, 0.8491], ["O", 0.2447, 0.974, 0.6122], ["Si", 0.083, 0.908, 0.6278], ["B", 0.6453, 0.5133, 0.6598], ["O", 0.9183, 0.2359, 0.589], ["O", 0.8298, 0.7366, 0.4342], ["O", 0.1555, 0.6474, 0.7556], ["B", 0.6787, 0.4765, 0.2188], ["Si", 0.3272, 0.534, 0.5618], ["O", 0.8622, 0.0891, 0.7282], ["O", 0.2661, 0.0865, 0.8731], ["Si", 0.9071, 0.323, 0.287], ["Si", 0.3887, 0.0348, 0.3814], ["O", 0.7207, 0.4794, 0.856], ["O", 0.763, 0.8975, 0.8576], ["B", 0.172, 0.9817, 0.3236], ["O", 0.9848, 0.2791, 0.2484], ["O", 0.8493, 0.6494, 0.3463], ["O", 0.5352, 0.4092, 0.558], ["O", 0.1525, 0.3987, 0.4043], ["O", 0.3645, 0.4728, 0.7616], ["Si", 0.7077, 0.9897, 0.5124], ["O", 0.4006, 0.3418, 0.8325], ["B", 0.7777, 0.145, 0.5944], ["O", 0.5408, 0.2559, 0.8861], ["B", 0.0519, 0.926, 0.7263], ["Si", 0.9264, 0.9003, 0.5386], ["O", 0.9488, 0.1373, 0.8152], ["O", 0.5528, 0.8837, 0.4918], ["Si", 0.3782, 0.7962, 0.8707], ["O", 0.158, 0.4609, 0.5655], ["B", 0.9749, 0.7282, 0.3229], ["O", 0.7584, 0.1918, 0.3054], ["O", 0.0704, 0.8567, 0.8909], ["Si", 0.6026, 0.3326, 0.588], ["O", 0.75, 0.8258, 0.3581], ["O", 0.0691, 0.2379, 0.5132], ["O", 0.0362, 0.0486, 0.8861], ["Si", 0.6967, 0.9826, 0.7387], ["B", 0.9103, 0.6405, 0.6591], ["O", 0.8041, 0.0986, 0.4723], ["O", 0.6261, 0.9121, 0.3127], ["Si", 0.1913, 0.7433, 0.4341], ["O", 0.8673, 0.4275, 0.2577], ["Si", 0.4819, 0.0082, 0.7969], ["O", 0.1641, 0.1667, 0.2196], ["O", 0.0362, 0.6292, 0.8835], ["O", 0.6151, 0.4838, 0.7741], ["O", 0.6046, 0.9242, 0.6904], ["O", 0.3901, 0.5082, 0.6098], ["O", 0.889, 0.5472, 0.7798], ["B", 0.633, 0.8021, 0.3326], ["B", 0.2986, 0.3089, 0.3219], ["B", 0.4019, 0.4805, 0.6561], ["O", 0.3064, 0.8777, 0.4042], ["O", 0.9977, 0.6704, 0.283], ["O", 0.3869, 0.4269, 0.3468], ["Si", 0.7, 0.7787, 0.8164], ["O", 0.5028, 0.3499, 0.4661], ["O", 0.102, 0.6052, 0.4007], ["O", 0.7513, 0.3789, 0.562], ["O", 0.3368, 0.2735, 0.2813], ["Si", 0.0371, 0.4411, 0.3879], ["B", 0.5949, 0.9961, 0.6522], ["O", 0.7848, 0.9092, 0.534], ["O", 0.8345, 0.5254, 0.4766], ["Si", 0.8331, 0.1597, 0.4191], ["O", 0.0386, 0.8011, 0.7404], ["O", 0.9958, 0.9495, 0.5909], ["O", 0.0706, 0.8534, 0.3415], ["O", 0.9504, 0.5697, 0.6898], ["O", 0.678, 0.8468, 0.7682], ["Si", 0.763, 0.6966, 0.3818], ["O", 0.4959, 0.9464, 0.8482], ["H", 0.0234, 0.2168, 0.2498], ["H", 0.4478, 0.2223, 0.218], ["H", 0.4, 0.0823, 0.2472], ["H", 0.217, 0.2563, 0.204], ["H", 0.4851, 0.6775, 0.8898], ["H", 0.8156, 0.1887, 0.9], ["H", 0.8675, 0.4252, 0.9034], ["H", 0.089, 0.5813, 0.8794]]}, "definitions": "The barrier for holes is the channel's valence edge less the insulator's, and that for electrons is the insulator's conduction edge less the channel's. By our own rule, the glass's valence edge passes over one filled level for every 20 anions, which in oxides usually puts it 0.2 to 0.7 eV under the highest, and with nitrogen can put it further. Its conduction edge passes over up to as many empty levels that are spread over fewer than ten atoms.", "run_times": ["r²SCAN and HSE06 on the channel in our DFT code, 2 runs (3 to 12 atoms): 22 to 28 s each on 16 vCPUs (AMD EPYC, Intel Xeon).", "melt, quench and vibrations of the glass with PET-MAD, 6 runs (126 atoms): 2,717 to 3,313 s each on 4 vCPUs (AMD EPYC).", "r²SCAN relaxation of the glass in our DFT code, 6 runs (126 atoms): 132 to 753 s each on 16 vCPUs (AMD EPYC, Intel Xeon).", "levels of the glass in our DFT code, once with HSE06 and twice with dielectric-dependent PBE0, 6 runs (126 atoms): 256 to 640 s each on 16 vCPUs (AMD EPYC, Intel Xeon).", "melt and quench of the film with PET-MAD, 16 runs (152 atoms): 2,325 to 2,898 s each on 4 vCPUs (AMD EPYC).", "relaxation of the sheet on the film with PET-MAD and D3, 16 runs (188 atoms): 467 to 766 s each on 4 vCPUs (AMD EPYC).", "r²SCAN+rVV10 relaxation of the stack in our DFT code, 16 runs (188 atoms): 66 to 157 s each on 16 vCPUs (AMD EPYC, Intel Xeon)."]}